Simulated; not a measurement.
{"material": "amorphous SiO₂/largely crystalline HfO₂ with an oxide layer of 75% Mo and 25% Pa", "family": "dipole layers between amorphous silica and largely crystalline hafnia", "design": {"dopant": "Pa", "codopant": "Mo", "share": 75}, "added_cations_1e14_per_cm2": {"Mo": 5.44, "Pa": 1.81}, "method": "Learned potentials made this structure. NEP89 quenched the two films, and PET-MAD relaxed them, and then, with every mass set to 25 u, melted the middle of the stack at 5000 K, held it at 3200 K for 4.5 ps, cooled it to 1400 K in 9 ps and then to 100 K, and relaxed it. r²SCAN at 500 eV (PAW, Γ point, dipole correction) then relaxed it for up to 12 steps, towards 0.12 eV/Å. Atoms tagged 0 stayed where the potentials put them, and those tagged 2 moved as one body. The undoped stacks' and crystalline oxides' values were calculated beforehand in the DFT code, with the same PAW files. A threshold shift is the vacuum step of a blank, which is the same stack with a layer of HfO₂, less this stack's.", "check_against_measurements": "This method missed its check: for six elements, differences between mean shifts were 0.32 V off, where 0.25 was allowed and predicting no change gives 0.44. That supports a large change's direction, and not its size. The other quantities are unchecked. No measured shift was compared for Mo. No measured shift was compared for Pa.", "limits": "There is no silicon channel, gate metal or fixed charge, and the layer was put at the interface by hand. The potentials have no explicit long-range electrostatics. PET-MAD's energies favour large dipoles more than r²SCAN's do, so it probably exaggerates differences between layers. The slab's free faces can set its gap. The melt's height is fixed by an assumed volume for each oxide, which the added thickness mostly repeats.", "note": "This is one small glass. Its step scatters from glass to glass by 0.6 to 1.2 V, depending on the layer, so only the mean of many is a prediction. A state's shares are as the DFT code divides it among the atoms, and another division would give other shares.", "zero_of_the_shifts": "The blank only adds HfO₂ to HfO₂, which should shift nothing, yet its vacuum step lies 0.26 ± 0.05 V from that of the stack with no layer, for an unknown cause. So the zero of these shifts is unsure by about that much, and those from the blank were mostly more negative than the measured ones. This layer's mean shift is negative from the blank and positive from the stack with no layer, so the calculation doesn't show which way it moves a threshold.", "threshold_shift_of_all_cells_V": {"mean": -0.238, "standard_error": 0.08, "cells": 124, "mean_from_the_stack_with_no_layer": 0.026}, "r2SCAN": {"vacuum_step_hafnia_less_silica_eV": -1.588, "slab_gap_eV": 2.368, "highest_filled_state_shares": {"O": 0.96, "Si": 0.0, "Hf": 0.04, "Mo": 0.0, "Pa": 0.0}, "lowest_empty_state_shares": {"O": 0.33, "Si": 0.01, "Hf": 0.03, "Mo": 0.6, "Pa": 0.03}, "threshold_shift_V": 0.59, "largest_force_left_eV_per_angstrom": 1.256, "dopants": {"Mo": {"effective_coordination_number": 4.14, "oxygen_bond_angstrom": 1.802, "share_of_its_oxygens_on_Si": 0.15, "share_of_its_oxygens_on_Hf": 0.41}, "Pa": {"effective_coordination_number": 5.79, "oxygen_bond_angstrom": 2.207, "share_of_its_oxygens_on_Si": 0.0, "share_of_its_oxygens_on_Hf": 0.45}}, "Si_O_Si_bridges": 46, "oxygens_on_one_Si": 4, "O_O_bonds": 0}, "structure_from_the_learned_potentials": {"cell_angstrom": [10.5, 10.5, 31.0], "elements": "O O Si Si Si Si O Si O O O Si O O O O O O O O Si Si Si Si O O O O O O O Si O O O O O O Si O Si O O O Si Si Si Si O O Si Si Si O O O Si O O O O O O Si Si Si O O O O O O Hf O O O Hf O Hf O O Hf Hf O Hf O O O O Hf O Hf Hf O O O O O O O O O O O O O O O O Hf O O Hf Hf O Hf O O O O Hf Hf Hf O Hf Hf Hf Hf O O O O O O Hf O O O O Hf Hf O O Hf O O O O O Mo O O O Pa O O O Mo O O O Pa O O Mo Mo O Mo O Mo O O O O O", "tags": "0100001111100111010100100100001000100110110110111110111110110001001100001121112222212221222111221122212121111112122221121212122112112221121121211111111111111111111111111111111", "positions_angstrom": [[1.488, 1.186, 7.13], [3.683, 1.336, 10.264], [5.208, 3.607, 6.474], [2.001, 6.512, 8.695], [0.108, 1.765, 7.824], [2.524, 10.424, 6.904], [0.248, 3.754, 11.298], [7.968, 0.981, 12.126], [3.521, 3.026, 12.154], [3.201, 0.393, 12.896], [6.955, 2.234, 12.238], [10.142, 4.735, 8.124], [2.964, 9.984, 8.423], [9.512, 8.758, 10.556], [4.758, 9.569, 10.35], [7.977, 10.47, 13.407], [0.076, 7.246, 5.33], [8.43, 7.911, 12.798], [6.92, 10.474, 6.343], [5.969, 8.943, 12.716], [5.449, 0.636, 6.676], [6.545, 5.991, 6.616], [4.15, 4.468, 11.765], [3.738, 6.014, 6.339], [5.057, 3.62, 8.091], [6.696, 3.877, 10.109], [7.717, 6.801, 5.86], [5.443, 2.107, 5.997], [2.614, 6.814, 5.506], [1.752, 9.341, 5.972], [2.262, 7.101, 10.166], [5.653, 4.68, 9.154], [9.348, 0.839, 7.315], [1.266, 7.563, 7.699], [6.968, 8.098, 10.446], [9.539, 5.99, 7.304], [3.376, 6.123, 7.924], [4.738, 7.148, 11.171], [9.584, 4.86, 11.039], [9.103, 8.836, 6.445], [5.596, 8.488, 11.196], [0.085, 1.778, 9.434], [10.342, 3.314, 7.344], [9.433, 1.568, 11.859], [6.905, 3.778, 11.72], [9.23, 7.217, 6.26], [3.035, 1.56, 11.737], [7.388, 8.94, 13.517], [4.362, 4.81, 10.17], [9.21, 4.652, 9.461], [0.15, 2.165, 11.01], [4.172, 0.146, 9.302], [3.164, 7.026, 11.519], [8.311, 4.526, 11.983], [10.101, 6.34, 11.443], [0.466, 8.576, 12.69], [9.773, 7.86, 11.892], [7.96, 9.428, 8.54], [1.447, 1.442, 11.57], [7.572, 0.11, 10.818], [6.523, 4.466, 6.048], [3.907, 4.44, 5.911], [3.986, 0.092, 6.157], [8.044, 9.244, 10.094], [1.427, 7.761, 6.082], [8.323, 10.082, 7.113], [5.636, 4.494, 12.437], [3.076, 5.582, 12.261], [5.176, 6.732, 6.149], [1.083, 5.178, 8.735], [6.45, 5.825, 8.266], [5.37, 0.556, 8.296], [5.679, 9.496, 20.21], [1.743, 9.352, 17.934], [7.591, 4.289, 23.847], [5.495, 8.443, 21.801], [7.545, 5.598, 21.212], [5.803, 0.623, 21.744], [7.592, 8.07, 25.226], [0.597, 6.824, 23.645], [4.092, 4.295, 23.857], [5.842, 5.406, 24.13], [4.09, 8.073, 25.232], [4.029, 10.322, 16.953], [5.842, 0.162, 24.139], [0.592, 4.294, 23.856], [9.342, 1.524, 25.619], [5.722, 5.583, 22.073], [2.341, 1.529, 25.626], [4.092, 2.825, 25.25], [5.842, 1.526, 25.616], [0.726, 1.652, 21.608], [9.449, 10.233, 19.979], [8.951, 5.283, 19.411], [2.342, 9.221, 25.663], [2.342, 3.974, 25.67], [7.106, 7.005, 19.779], [9.654, 0.396, 21.903], [9.338, 3.97, 25.668], [0.595, 9.548, 23.846], [4.084, 1.576, 23.663], [4.542, 5.786, 19.942], [2.34, 6.779, 25.61], [2.253, 0.279, 22.068], [7.59, 1.572, 23.661], [0.817, 0.766, 19.732], [2.434, 5.578, 21.9], [8.794, 1.766, 19.447], [9.453, 9.204, 18.15], [5.443, 6.742, 18.185], [7.484, 10.338, 20.146], [4.08, 6.824, 23.646], [0.537, 6.961, 21.447], [0.594, 8.071, 25.231], [5.844, 9.217, 25.658], [2.342, 0.167, 24.144], [7.592, 9.544, 23.84], [2.469, 2.768, 21.586], [4.333, 8.131, 19.369], [4.09, 9.548, 23.847], [2.329, 7.706, 18.854], [0.592, 2.824, 25.251], [3.908, 1.317, 21.612], [9.343, 6.774, 25.598], [9.09, 7.242, 18.78], [9.342, 5.405, 24.13], [2.341, 5.411, 24.135], [4.17, 7.056, 21.536], [5.008, 7.758, 16.369], [5.845, 3.971, 25.669], [8.154, 3.522, 17.626], [2.318, 7.947, 20.966], [5.84, 6.777, 25.597], [0.594, 1.576, 23.664], [7.592, 2.822, 25.247], [4.894, 2.83, 20.586], [9.665, 8.271, 20.67], [9.34, 9.215, 25.656], [9.418, 5.756, 21.992], [6.807, 1.904, 20.281], [9.343, 0.161, 24.14], [1.241, 1.179, 16.68], [7.59, 6.818, 23.643], [3.44, 4.251, 20.623], [6.306, 1.648, 18.326], [3.247, 6.358, 17.746], [2.18, 9.05, 15.032], [0.24, 3.393, 18.086], [8.515, 5.677, 14.784], [9.52, 3.527, 19.227], [10.427, 3.354, 20.792], [6.347, 9.139, 18.186], [4.031, 0.259, 19.821], [2.575, 0.912, 18.225], [6.428, 0.165, 15.734], [3.706, 2.52, 17.303], [2.778, 4.567, 15.76], [3.516, 4.364, 17.246], [7.193, 8.304, 15.013], [5.267, 4.872, 17.337], [0.596, 0.236, 14.058], [0.008, 10.099, 16.157], [7.442, 6.857, 17.279], [0.653, 6.69, 19.407], [7.401, 2.106, 16.861], [5.542, 9.468, 16.626], [7.519, 3.681, 20.726], [1.879, 9.609, 13.439], [8.856, 1.062, 16.411], [8.545, 7.016, 15.778], [2.566, 4.058, 18.921], [9.687, 8.497, 15.217], [9.901, 6.706, 16.97], [6.607, 2.787, 15.555], [2.879, 8.28, 12.482]]}, "structure_after_r2SCAN": {"cell_angstrom": [10.5, 10.5, 31.0], "elements": "O O Si Si Si Si O Si O O O Si O O O O O O O O Si Si Si Si O O O O O O O Si O O O O O O Si O Si O O O Si Si Si Si O O Si Si Si O O O Si O O O O O O Si Si Si O O O O O O Hf O O O Hf O Hf O O Hf Hf O Hf O O O O Hf O Hf Hf O O O O O O O O O O O O O O O O Hf O O Hf Hf O Hf O O O O Hf Hf Hf O Hf Hf Hf Hf O O O O O O Hf O O O O Hf Hf O O Hf O O O O O Mo O O O Pa O O O Mo O O O Pa O O Mo Mo O Mo O Mo O O O O O", "tags": "0100001111100111010100100100001000100110110110111110111110110001001100001121112222212221222111221122212121111112122221121212122112112221121121211111111111111111111111111111111", "positions_angstrom": [[1.488, 1.186, 7.13], [3.696, 1.352, 10.25], [5.208, 3.607, 6.474], [2.001, 6.512, 8.695], [0.108, 1.765, 7.824], [2.524, 10.424, 6.904], [0.279, 3.806, 11.296], [7.997, 1.038, 12.07], [3.593, 3.026, 12.169], [3.253, 0.384, 12.86], [7.002, 2.297, 12.224], [10.142, 4.735, 8.124], [2.964, 9.984, 8.423], [9.546, 8.817, 10.54], [4.755, 9.576, 10.356], [8.007, 10.519, 13.326], [0.076, 7.246, 5.33], [8.456, 7.97, 12.751], [6.92, 10.474, 6.343], [5.984, 8.948, 12.712], [5.449, 0.636, 6.676], [6.545, 5.991, 6.616], [4.182, 4.484, 11.771], [3.738, 6.014, 6.339], [5.057, 3.62, 8.091], [6.717, 3.902, 10.104], [7.717, 6.801, 5.86], [5.443, 2.107, 5.997], [2.614, 6.814, 5.506], [1.752, 9.341, 5.972], [2.271, 7.102, 10.169], [5.653, 4.68, 9.154], [9.348, 0.839, 7.315], [1.266, 7.563, 7.699], [6.986, 8.127, 10.452], [9.539, 5.99, 7.304], [3.376, 6.123, 7.924], [4.737, 7.167, 11.191], [9.629, 4.93, 11.046], [9.103, 8.836, 6.445], [5.605, 8.501, 11.194], [0.118, 1.806, 9.432], [10.342, 3.314, 7.344], [9.468, 1.611, 11.825], [6.944, 3.84, 11.711], [9.23, 7.217, 6.26], [3.077, 1.576, 11.731], [7.42, 9.003, 13.468], [4.372, 4.816, 10.175], [9.226, 4.699, 9.478], [0.189, 2.217, 11.0], [4.172, 0.146, 9.302], [3.163, 7.03, 11.531], [8.34, 4.609, 11.981], [10.167, 6.412, 11.456], [0.427, 8.734, 12.754], [9.817, 7.941, 11.886], [7.96, 9.428, 8.54], [1.486, 1.502, 11.58], [7.585, 0.165, 10.77], [6.523, 4.466, 6.048], [3.907, 4.44, 5.911], [3.986, 0.092, 6.157], [8.06, 9.275, 10.091], [1.427, 7.761, 6.082], [8.323, 10.082, 7.113], [5.672, 4.548, 12.432], [3.094, 5.583, 12.267], [5.176, 6.732, 6.149], [1.083, 5.178, 8.735], [6.45, 5.825, 8.266], [5.37, 0.556, 8.296], [6.053, 10.335, 19.978], [2.048, 9.977, 17.983], [8.104, 5.161, 23.924], [5.8, 9.38, 21.631], [8.068, 6.448, 21.319], [6.277, 1.481, 21.863], [8.105, 8.942, 25.303], [1.109, 7.695, 23.722], [4.604, 5.166, 23.934], [6.355, 6.277, 24.208], [4.603, 8.944, 25.309], [4.211, 10.991, 17.022], [6.355, 1.033, 24.216], [1.105, 5.166, 23.934], [9.854, 2.396, 25.696], [6.276, 6.53, 22.182], [2.854, 2.4, 25.703], [4.604, 3.696, 25.327], [6.355, 2.398, 25.694], [1.223, 2.489, 21.685], [9.863, 11.03, 20.12], [9.366, 6.056, 19.48], [2.855, 10.093, 25.74], [2.854, 4.845, 25.747], [7.586, 7.837, 19.858], [10.089, 1.303, 21.993], [9.851, 4.841, 25.745], [1.107, 10.42, 23.924], [4.597, 2.447, 23.74], [5.122, 6.447, 20.07], [2.853, 7.65, 25.687], [2.727, 1.12, 22.145], [8.103, 2.443, 23.738], [1.252, 1.548, 19.827], [2.927, 6.387, 21.902], [9.211, 2.591, 19.481], [9.798, 9.993, 18.326], [5.895, 7.206, 18.298], [7.896, 11.106, 20.221], [4.592, 7.696, 23.723], [1.059, 7.787, 21.545], [1.106, 8.943, 25.308], [6.357, 10.089, 25.735], [2.855, 1.039, 24.221], [8.105, 10.416, 23.917], [2.954, 3.62, 21.72], [4.818, 8.799, 19.19], [4.603, 10.42, 23.924], [2.759, 8.379, 18.885], [1.104, 3.696, 25.328], [4.398, 2.137, 21.684], [9.856, 7.646, 25.675], [9.566, 8.036, 18.887], [9.854, 6.276, 24.207], [2.854, 6.283, 24.212], [4.696, 7.804, 21.612], [5.154, 8.196, 16.613], [6.358, 4.842, 25.746], [8.612, 4.287, 17.615], [2.827, 8.72, 20.915], [6.353, 7.649, 25.674], [1.106, 2.448, 23.741], [8.104, 3.694, 25.324], [5.365, 3.697, 20.747], [10.165, 9.101, 20.8], [9.853, 10.086, 25.733], [9.955, 6.579, 22.06], [7.291, 2.736, 20.537], [9.856, 1.033, 24.217], [1.348, 1.7, 16.838], [8.103, 7.689, 23.72], [3.802, 4.967, 20.51], [6.682, 2.432, 18.62], [3.421, 6.596, 18.185], [2.219, 9.094, 15.09], [0.694, 4.341, 18.075], [9.168, 6.194, 15.011], [9.979, 4.341, 19.234], [10.93, 4.155, 20.768], [6.771, 10.131, 17.901], [4.399, 1.109, 19.835], [2.861, 1.712, 18.23], [6.089, 0.139, 15.086], [3.79, 3.147, 16.75], [3.178, 5.592, 15.718], [3.842, 4.931, 17.129], [7.347, 8.346, 14.966], [5.595, 5.402, 17.356], [0.815, 0.445, 14.145], [0.291, 10.492, 16.299], [7.822, 7.357, 17.421], [1.045, 7.442, 19.517], [7.851, 2.73, 17.192], [5.591, 9.964, 16.551], [8.008, 4.519, 20.901], [1.922, 9.651, 13.484], [9.052, 1.482, 16.67], [8.849, 7.563, 15.89], [3.136, 4.039, 18.91], [9.607, 9.24, 15.264], [10.345, 7.718, 17.042], [6.881, 3.008, 15.851], [2.834, 8.264, 12.512]]}, "run_times": ["melt and quench of 2 cells with the learned potential PET-MAD, 64 runs (175 atoms): 2,319 to 5,600 s each on 4 vCPUs (AMD EPYC, Intel Xeon).", "r²SCAN relaxation, 127 runs (175 atoms): 278 to 2,631 s each on 16 vCPUs (AMD EPYC, Intel Xeon).", "HSE06 single point, 4 runs (175 atoms): 526 to 1,227 s each on 16 vCPUs (AMD EPYC, Intel Xeon)."]}